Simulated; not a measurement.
{"series": "Ions by the loss of F from fluorovinyl radicals, in the gas", "what_changes": "the number and places of the fluorines", "about": "These values are gathered from the members' own records, and the series may have further members that aren't given here. A pair of members is compared in the methods that have both. The methods disagree on it if two put it in opposite orders, each by more than any stated margin, and it's otherwise too close to tell if one is within that margin. Signs are counted likewise. A percentage is null where the mean size is within the margin. Agreement between methods doesn't show that they're right.", "quantities": [{"quantity": "the threshold at 0 K of dissociative attachment, with the electron on what is lost, in eV", "methods_and_checks": ["A threshold is the least energy that an electron has to bring for the parts at rest, with no barrier or resonance calculated, and a negative one means that the step gives out energy. Single points in PySCF, in a triple-zeta basis with diffuse functions (quadruple zeta for CCSD(T)), on ωB97X-D3(BJ) structures, with a shared spin–orbit shift and, unless the value is vertical, zero-point energy. A member may never have been made. Each ion has the lowest form that any start reached. Other isomers weren't searched for, and may lie lower. Thresholds of attachment aren't checked against measurements."], "members": [{"member": "e⁻ + CH2=CF → CH2C + F⁻", "ωB97M-V": 0.46, "PBE0-D3(BJ)": 0.94, "r²SCAN-D4": 1.01, "B2GP-PLYP-D3(BJ)": 0.55, "CCSD(T)": 0.49}, {"member": "e⁻ + CHF=CH → C2H2 + F⁻", "ωB97M-V": -1.36, "PBE0-D3(BJ)": -1.03, "r²SCAN-D4": -0.98, "B2GP-PLYP-D3(BJ)": -1.5, "CCSD(T)": -1.48}, {"member": "e⁻ + CHF=CF → C2HF + F⁻", "ωB97M-V": -0.97, "PBE0-D3(BJ)": -0.65, "r²SCAN-D4": -0.57, "B2GP-PLYP-D3(BJ)": -1.09, "CCSD(T)": -1.05}, {"member": "e⁻ + CHF=CF → CHFC + F⁻", "ωB97M-V": 0.93, "PBE0-D3(BJ)": 1.41, "r²SCAN-D4": 1.5, "B2GP-PLYP-D3(BJ)": 1.01, "CCSD(T)": 0.92}, {"member": "e⁻ + CF2=CH → C2HF + F⁻", "ωB97M-V": -0.61, "PBE0-D3(BJ)": -0.32, "r²SCAN-D4": -0.21, "B2GP-PLYP-D3(BJ)": -0.74, "CCSD(T)": -0.71}, {"member": "e⁻ + C2F3 → C2F2 + F⁻", "ωB97M-V": -0.16, "PBE0-D3(BJ)": 0.11, "r²SCAN-D4": 0.28, "B2GP-PLYP-D3(BJ)": -0.28, "CCSD(T)": -0.23}, {"member": "e⁻ + C2F3 → CF2C + F⁻", "ωB97M-V": 1.08, "PBE0-D3(BJ)": 1.56, "r²SCAN-D4": 1.63, "B2GP-PLYP-D3(BJ)": 1.14, "CCSD(T)": 1.03}], "agreement": {"margin": 0.05, "all methods": {"on_each_member's_sign": {"agree": 6, "disagree": 1}, "on_each_pair's_order": {"agree": 21, "disagree": 0}}, "PBE0-D3(BJ) against ωB97M-V": {"on_each_member's_sign": {"agree": 6, "disagree": 1}, "on_each_pair's_order": {"agree": 21, "disagree": 0}, "mean_difference": 0.379, "mean_absolute_difference_as_percent_of_the_mean_size": 47.6, "mean_absolute_difference_in_changes_between_members_as_percent_of_their_mean_size": 9.6}, "r²SCAN-D4 against ωB97M-V": {"on_each_member's_sign": {"agree": 6, "disagree": 1}, "on_each_pair's_order": {"agree": 21, "disagree": 0}, "mean_difference": 0.47, "mean_absolute_difference_as_percent_of_the_mean_size": 59.1, "mean_absolute_difference_in_changes_between_members_as_percent_of_their_mean_size": 8.4}, "B2GP-PLYP-D3(BJ) against ωB97M-V": {"on_each_member's_sign": {"agree": 7, "disagree": 0}, "on_each_pair's_order": {"agree": 21, "disagree": 0}, "mean_difference": -0.04, "mean_absolute_difference_as_percent_of_the_mean_size": 13.3, "mean_absolute_difference_in_changes_between_members_as_percent_of_their_mean_size": 10.6}, "CCSD(T) against ωB97M-V": {"on_each_member's_sign": {"agree": 7, "disagree": 0}, "on_each_pair's_order": {"agree": 21, "disagree": 0}, "mean_difference": -0.0571, "mean_absolute_difference_as_percent_of_the_mean_size": 8.3, "mean_absolute_difference_in_changes_between_members_as_percent_of_their_mean_size": 5.4}}}, {"quantity": "the threshold at 0 K of dissociative ionisation, in eV", "methods_and_checks": ["A threshold is the least energy that an electron has to bring for the parts at rest, with no barrier or resonance calculated, and a negative one means that the step gives out energy. Single points in PySCF, in a triple-zeta basis with diffuse functions (quadruple zeta for CCSD(T)), on ωB97X-D3(BJ) structures, with a shared spin–orbit shift and, unless the value is vertical, zero-point energy. A member may never have been made. Each ion has the lowest form that any start reached. Other isomers weren't searched for, and may lie lower. The check that follows covers only the members that are marked as within it. On 16 measured thresholds of dissociative ionisation (of halomethanes, three hydrides and three carbonyls), ωB97M-V is off by a mean of 0.25 eV (2.1%), which passes the limit of 3% that was set beforehand, as do its trends."], "members": [{"member": "e⁻ + CH2=CF → CH2C⁺ + F + 2 e⁻", "ωB97M-V": 15.01, "PBE0-D3(BJ)": 15.33, "r²SCAN-D4": 15.41, "B2GP-PLYP-D3(BJ)": 15.15, "CCSD(T)": 15.15}, {"member": "e⁻ + CHF=CH → C2H2⁺ + F + 2 e⁻", "ωB97M-V": 13.13, "PBE0-D3(BJ)": 13.34, "r²SCAN-D4": 13.41, "B2GP-PLYP-D3(BJ)": 13.11, "CCSD(T)": 13.21}, {"member": "e⁻ + CHF=CF → C2HF⁺ + F + 2 e⁻", "ωB97M-V": 13.35, "PBE0-D3(BJ)": 13.51, "r²SCAN-D4": 13.56, "B2GP-PLYP-D3(BJ)": 13.36, "CCSD(T)": 13.49}, {"member": "e⁻ + CHF=CF → CHFC⁺ + F + 2 e⁻", "ωB97M-V": 15.21, "PBE0-D3(BJ)": 15.5, "r²SCAN-D4": 15.54, "B2GP-PLYP-D3(BJ)": 15.36, "CCSD(T)": 15.35}, {"member": "e⁻ + CF2=CH → C2HF⁺ + F + 2 e⁻", "ωB97M-V": 13.71, "PBE0-D3(BJ)": 13.84, "r²SCAN-D4": 13.92, "B2GP-PLYP-D3(BJ)": 13.7, "CCSD(T)": 13.83}, {"member": "e⁻ + C2F3 → C2F2⁺ + F + 2 e⁻", "ωB97M-V": 14.04, "PBE0-D3(BJ)": 14.14, "r²SCAN-D4": 14.22, "B2GP-PLYP-D3(BJ)": 14.07, "CCSD(T)": 14.24}, {"member": "e⁻ + C2F3 → CF2C⁺ + F + 2 e⁻", "ωB97M-V": 15.12, "PBE0-D3(BJ)": 15.43, "r²SCAN-D4": 15.5, "B2GP-PLYP-D3(BJ)": 15.24, "CCSD(T)": 15.21}], "agreement": {"margin": 0.05, "all methods": {"on_each_member's_sign": {"agree": 7, "disagree": 0}, "on_each_pair's_order": {"agree": 20, "disagree": 0, "too_close_to_tell": 1}}, "PBE0-D3(BJ) against ωB97M-V": {"on_each_member's_sign": {"agree": 7, "disagree": 0}, "on_each_pair's_order": {"agree": 21, "disagree": 0}, "mean_difference": 0.217, "mean_absolute_difference_as_percent_of_the_mean_size": 1.5, "mean_absolute_difference_in_changes_between_members_as_percent_of_their_mean_size": 10.4}, "r²SCAN-D4 against ωB97M-V": {"on_each_member's_sign": {"agree": 7, "disagree": 0}, "on_each_pair's_order": {"agree": 20, "disagree": 0, "too_close_to_tell": 1}, "mean_difference": 0.284, "mean_absolute_difference_as_percent_of_the_mean_size": 2.0, "mean_absolute_difference_in_changes_between_members_as_percent_of_their_mean_size": 10.1}, "B2GP-PLYP-D3(BJ) against ωB97M-V": {"on_each_member's_sign": {"agree": 7, "disagree": 0}, "on_each_pair's_order": {"agree": 21, "disagree": 0}, "mean_difference": 0.06, "mean_absolute_difference_as_percent_of_the_mean_size": 0.5, "mean_absolute_difference_in_changes_between_members_as_percent_of_their_mean_size": 8.3}, "CCSD(T) against ωB97M-V": {"on_each_member's_sign": {"agree": 7, "disagree": 0}, "on_each_pair's_order": {"agree": 21, "disagree": 0}, "mean_difference": 0.13, "mean_absolute_difference_as_percent_of_the_mean_size": 0.9, "mean_absolute_difference_in_changes_between_members_as_percent_of_their_mean_size": 4.3}}}, {"quantity": "the threshold at 0 K of dissociative attachment, with the electron on what remains, in eV", "methods_and_checks": ["A threshold is the least energy that an electron has to bring for the parts at rest, with no barrier or resonance calculated, and a negative one means that the step gives out energy. Single points in PySCF, in a triple-zeta basis with diffuse functions (quadruple zeta for CCSD(T)), on ωB97X-D3(BJ) structures, with a shared spin–orbit shift and, unless the value is vertical, zero-point energy. A member may never have been made. Each ion has the lowest form that any start reached. Other isomers weren't searched for, and may lie lower. Thresholds of attachment aren't checked against measurements."], "members": [{"member": "e⁻ + CH2=CF → CH2C⁻ + F", "ωB97M-V": 3.37, "PBE0-D3(BJ)": 3.51, "r²SCAN-D4": 3.53, "B2GP-PLYP-D3(BJ)": 3.38, "CCSD(T)": 3.35}, {"member": "e⁻ + CHF=CF → C2HF⁻ + F", "ωB97M-V": 2.64, "PBE0-D3(BJ)": 2.74, "r²SCAN-D4": 2.72, "B2GP-PLYP-D3(BJ)": 2.54, "CCSD(T)": 2.53}, {"member": "e⁻ + CHF=CF → CHFC⁻ + F", "ωB97M-V": 2.58, "PBE0-D3(BJ)": 2.76, "r²SCAN-D4": 2.76, "B2GP-PLYP-D3(BJ)": 2.58, "CCSD(T)": 2.57}, {"member": "e⁻ + CF2=CH → C2HF⁻ + F", "ωB97M-V": 3.0, "PBE0-D3(BJ)": 3.07, "r²SCAN-D4": 3.08, "B2GP-PLYP-D3(BJ)": 2.89, "CCSD(T)": 2.88}, {"member": "e⁻ + C2F3 → C2F2⁻ + F", "ωB97M-V": 2.62, "PBE0-D3(BJ)": 2.73, "r²SCAN-D4": 2.7, "B2GP-PLYP-D3(BJ)": 2.51, "CCSD(T)": 2.5}, {"member": "e⁻ + C2F3 → CF2C⁻ + F", "ωB97M-V": 2.17, "PBE0-D3(BJ)": 2.36, "r²SCAN-D4": 2.34, "B2GP-PLYP-D3(BJ)": 2.16, "CCSD(T)": 2.14}], "agreement": {"margin": 0.05, "all methods": {"on_each_member's_sign": {"agree": 6, "disagree": 0}, "on_each_pair's_order": {"agree": 12, "disagree": 0, "too_close_to_tell": 3}}, "PBE0-D3(BJ) against ωB97M-V": {"on_each_member's_sign": {"agree": 6, "disagree": 0}, "on_each_pair's_order": {"agree": 12, "disagree": 0, "too_close_to_tell": 3}, "mean_difference": 0.132, "mean_absolute_difference_as_percent_of_the_mean_size": 4.8, "mean_absolute_difference_in_changes_between_members_as_percent_of_their_mean_size": 12.0}, "r²SCAN-D4 against ωB97M-V": {"on_each_member's_sign": {"agree": 6, "disagree": 0}, "on_each_pair's_order": {"agree": 12, "disagree": 0, "too_close_to_tell": 3}, "mean_difference": 0.125, "mean_absolute_difference_as_percent_of_the_mean_size": 4.6, "mean_absolute_difference_in_changes_between_members_as_percent_of_their_mean_size": 11.7}, "B2GP-PLYP-D3(BJ) against ωB97M-V": {"on_each_member's_sign": {"agree": 6, "disagree": 0}, "on_each_pair's_order": {"agree": 12, "disagree": 0, "too_close_to_tell": 3}, "mean_difference": -0.0533, "mean_absolute_difference_as_percent_of_the_mean_size": 2.1, "mean_absolute_difference_in_changes_between_members_as_percent_of_their_mean_size": 14.0}, "CCSD(T) against ωB97M-V": {"on_each_member's_sign": {"agree": 6, "disagree": 0}, "on_each_pair's_order": {"agree": 12, "disagree": 0, "too_close_to_tell": 3}, "mean_difference": -0.0683, "mean_absolute_difference_as_percent_of_the_mean_size": 2.5, "mean_absolute_difference_in_changes_between_members_as_percent_of_their_mean_size": 12.8}}}]}